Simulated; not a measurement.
{"formula": "Ta2NbO7F", "space_group": "Cmmm", "property": "electric field gradients and quadrupole couplings", "method": {"name": "r²SCAN", "program": "dft", "known_error": "In our tests on 74 crystals, 83 quadrupole couplings of various elements lay typically 10% from the measured ones, and within 25% four times in five, though small ones can be far off."}, "notes": ["The gradients are for atoms at rest. Vzz is the tensor's principal value of largest size. A coupling is the size of eQVzz/h, for the isotope's tabulated quadrupole moment Q (Stone, IAEA, INDC(NDS)-0833, 2021). A site's number counts its element's sites in the structure's order.", "Spin–orbit coupling is left out, which can move the gradients at and beside Ta. In our tests it moved some heavy elements' by next to nothing, and Bi's in Bi₂Se₃ by over half.", "The remaining notes are on the crystal's structure and ground state.", "The gap in r²SCAN is typically 20 to 30% too narrow, by our tests."], "caution": "Some of these results are doubtful; see the notes after them.", "values": {"sites": {"Ta": {"Vzz_1e21_V_per_m2": -42.5, "asymmetry": 0.83, "isotope": "181Ta", "quadrupole_coupling_size_MHz": 3255, "highest_NQR_line_MHz": 646}, "Nb": {"Vzz_1e21_V_per_m2": 17.6, "asymmetry": 0.7, "Vzz_axis": "along a", "isotope": "93Nb", "quadrupole_coupling_size_MHz": 136, "highest_NQR_line_MHz": 21.7}, "O1": {"Vzz_1e21_V_per_m2": 1.58, "asymmetry": 0.58, "isotope": "17O", "quadrupole_coupling_size_MHz": 0.977, "highest_NQR_line_MHz": 0.277}, "O2": {"Vzz_1e21_V_per_m2": -0.9, "asymmetry": 0.85, "isotope": "17O", "quadrupole_coupling_size_MHz": 0.559, "highest_NQR_line_MHz": 0.152}, "O3": {"Vzz_1e21_V_per_m2": -4.27, "asymmetry": 0.77, "isotope": "17O", "quadrupole_coupling_size_MHz": 2.64, "highest_NQR_line_MHz": 0.726}, "F": {"Vzz_1e21_V_per_m2": 14.2, "asymmetry": 0.08}}}, "structure": {"cell": {"a": 6.445, "b": 10.713, "c": 3.842}, "sites": [["Ta", "4i", 0, 0.3019, 0], ["Nb", "2a", 0, 0, 0], ["O", "2d", 0, 0, 0.5], ["O", "4j", 0, 0.3147, 0.5], ["O", "8p", 0.1913, 0.1464, 0], ["F", "2b", 0.5, 0, 0]], "relaxed_in": "r²SCAN", "starting_structure": "a calculated one, made by putting other elements into a structure from the Materials Project or the Crystallography Open Database and relaxing it with the learned potential PET-OMat"}, "ground_state": {"method": "r²SCAN", "program": "dft", "energy_above_hull_meV_per_atom": 11, "magnetic_order": "none"}, "notes_on_the_results": {"notes": ["By Löwdin's projections, Nb's d orbitals hold 2.91 electrons, and dxy + dx²−y² − (dxz + dyz)/2 − dz² is +0.18, with z along the axis of Vzz. These counts move charge from anions to cations, so they compare only between sites with like neighbours, and to about 0.03 electron. A positive imbalance makes Vzz more positive, but uneven p orbitals, which aren't counted, often outweigh it.", "Where the asymmetry is near 1, Vzz's sign and axis say little."]}, "run_times": {"this_property": ["r²SCAN single point with electric field gradients (11 atoms, 288 k-points): 8 s on 4 vCPUs (AMD EPYC).", "r²SCAN single point (11 atoms, 288 k-points): 13 s on 4 vCPUs (AMD EPYC).", "Together these used 84 vCPU-seconds."]}}